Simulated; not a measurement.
{"formula": "Ni5Ga", "space_group": "C2/m", "property": "electric field gradients and quadrupole couplings", "method": {"name": "r²SCAN", "program": "our DFT code", "known_error": "In our tests on 74 crystals, none a known magnet or with a U, 83 quadrupole couplings lay typically 10% from the measured ones, but small ones can be far off, and in four salts with nearly degenerate d orbitals Fe's Mössbauer splittings were mostly 1.6 to 3 times too large."}, "notes": ["The gradients are for atoms at rest. Vzz is the tensor's principal value of largest size. A coupling is the size of eQVzz/h, for the isotope's tabulated quadrupole moment Q (Stone, IAEA, INDC(NDS)-0833, 2021). A site's number counts its element's sites in the structure's order.", "The gradients are those of the magnetic state, whose order, uneven filling of the orbitals or slight distortion can give a site a gradient or an asymmetry that the structure's symmetry forbids. Where it makes a site's atoms differ, the largest is given. An NQR line leaves out the hyperfine field of that order, which would split it.", "The remaining notes are on the crystal's structure and ground state.", "r²SCAN can give a metal moments that are too large, or that the real one lacks, and can choose the wrong order."], "caution": "Some of these results are doubtful; see the notes after them.", "values": {"sites": {"Ni1": {"Vzz_1e21_V_per_m2": 0.85, "asymmetry": 0.77, "isotope": "61Ni", "quadrupole_coupling_size_MHz": 3.33, "highest_NQR_line_MHz": 1.82}, "Ni2": {"Vzz_1e21_V_per_m2": -0.5, "asymmetry": 0.09, "isotope": "61Ni", "quadrupole_coupling_size_MHz": 1.96, "highest_NQR_line_MHz": 0.984}, "Ni3": {"Vzz_1e21_V_per_m2": 0.66, "asymmetry": 0.6, "isotope": "61Ni", "quadrupole_coupling_size_MHz": 2.59, "highest_NQR_line_MHz": 1.37}, "Ga": {"Vzz_1e21_V_per_m2": -0.74, "asymmetry": 0.36, "Vzz_axis": "along a", "isotope": "69Ga", "quadrupole_coupling_size_MHz": 3.04, "highest_NQR_line_MHz": 1.55}}}, "structure": {"cell": {"a": 7.814, "b": 3.532, "c": 4.971, "beta": 107.62}, "sites": [["Ni", "2a", 0, 0, 0], ["Ni", "4i", 0.3326, 0, 0.1616], ["Ni", "4i", 0.3334, 0, 0.6698], ["Ga", "2c", 0, 0, 0.5]], "relaxed_in": "r²SCAN", "starting_structure": "a calculated one from the Alexandria database"}, "ground_state": {"method": "r²SCAN", "program": "our DFT code", "energy_above_hull_meV_per_atom": 30, "magnetic_order": "ferromagnetic"}, "notes_on_the_results": {"notes": ["By Löwdin's projections, Ga's p orbital along the axis of Vzz holds 0.96 electrons, and the two across it 0.92 each on average. These counts move charge from anions to cations, so they compare only between sites with like neighbours, and to about 0.03 electron. In our tests an imbalance of under 0.2 electron followed the gradient poorly.", "The gradient at Ni1, Ni2 and Ni3 is less sure than the known error says. In our repeats of gradients over 0.3 × 10²¹ V/m² that passed our other checks, our DFT code's and VASP's sizes differed by over a quarter at 17 of 48 sites of Ni and 12 of 44 of Ir, against 4% of all others.", "At Ni1, Ni2 and Ni3, a coarser mesh of k-points may change the gradient by up to a quarter, or by 0.04 × 10²¹ V/m² where it is small.", "The remaining notes are on the crystal's structure and ground state.", "Another structure of this formula, one from Alexandria in space group Cmmm, lies 13 meV per atom below the crystal."]}, "run_times": {"this_property": ["Our DFT code, r²SCAN single point with electric field gradients, 2 runs (6 atoms, spin-polarised): 1.9 min (3,240 k-points) and 2.7 min (6,480 k-points) on 16 vCPUs.", "Our DFT code, r²SCAN single point (6 atoms, 1,568 k-points, spin-polarised): 60 s on 16 vCPUs (AMD EPYC).", "Together these used 90 vCPU-minutes."]}}